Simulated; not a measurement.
{"what": "The passage of one Cu atom through monolayer InSe with no defect.", "series": ["Metals through monolayer InSe with no defect (the metal changes)", "Cu through openings in monolayer InSe (the opening changes)", "Cu through sheets with no defect (the sheet changes)"], "method": "Plane-wave PAW DFT in our DFT code, with a smooth cutoff about 450 eV, Gaussian smearing of 0.01 eV, a dipole correction and a search for lower electronic states at each minimum and top. Structures, and every value that names no other method, are from r²SCAN+rVV10 on Γ alone, at its own lattice constant. The values of HSE06+rVV10, rev-vdW-DF2, RPBE are single points at those structures, and not their own minima or saddles. HSE06's rVV10 has our DFT code's own fitted damping. RPBE has no dispersion. Each value under energies includes the change that r²SCAN+rVV10 gave on a Γ-centred 3×3 k-mesh. The periodic cell is neutral, with one guest, and the sheet free-standing, with no substrate, metal film or field. Energies are static, with no zero-point or thermal terms, and with collinear spin and no spin–orbit coupling.", "search": "The learned potential PET-MAD-S 1.6 proposed the structures: it dropped the atom on up to ten spots of each face (or of one, where they're alike) and put it at 16 random places in the sheet, all within 2.9 Å of the cell's middle, and relaxed 3 ways through, of which 2 had their minima relaxed in DFT. The minima and tops given here were then relaxed in r²SCAN+rVV10, with every atom free and the cell fixed, the tops by a climbing elastic band. The atom was also dropped on any of the usual sites that those lacked in r²SCAN+rVV10 itself. The path is the lowest over all those hops, which may be joined through copies by symmetry. Hops that looked far lower than the highest weren't climbed. No path was tried on which the atom stays behind in place of one of the sheet's, so a lower route may exist.", "lab_check": "The barriers are unchecked, as we found no measured one for a metal's passage through a known opening. Against related measurements, mostly on supported sheets or bulk crystals, r²SCAN+rVV10 missed two of our marks. Taking a top under the free atom's energy plus 0.3 eV as passable, it gave 4 of 5 reported outcomes (3 of them inferred with DFT's help), but not the only one that was blocked, Au at bilayer silica. For K on graphene it gave a binding 46% (0.46 eV) stronger, and a height just over 7% lower, than those on graphite, against marks of 25% and 7%. It met our marks on 6 bond lengths in graphene's holes (1.2% off on average; 4 are EXAFS fits of N-doped carbon powders) and on adatoms' sites and magnetism (5 of 6 right, but not Co's site).", "known_errors": "The search can miss a lower path or minimum. A second one, with other random starts and twice the effort, moved 5 of 58 random cases' barriers by over 0.1 eV: one down by 0.4 eV (53%), and four up by 8 to 14%. Another learned potential led DFT to a barrier over 0.1 eV lower in 2 of 27 (by 4 to 5%), and to such a deeper minimum in 1 of 28 (by 7% of its binding). Cells about twice as large moved 10 barriers by 0.05 eV on average (1.5% of their mean, but 45% of the smallest), and their binding energies by up to 7%, though the cases that depend most on the k-mesh weren't among them. In 4 cases VASP, on the same structures, differed by up to 0.02 eV in the barrier (at most 8%) and up to 0.13 eV in the binding energy (29% of that one).", "definitions": "A minimum counts if the guest has pulled none of the sheet's atoms from its place, or else only where no other was found. A landing is the lowest such one that an atom dropped from that side relaxed into, which can lie within the sheet, or at which the proposed paths stopped at over 3.2 Å from the middle on that side, if the way from there has the same top. A barrier is the path's top over that landing, so it leaves out the energy to get away again afterwards. The binding energy is the free atom's and the empty sheet's, less that of the deepest minimum that counts, which needn't lie on the path. A height is over the sheet's middle plane, as that lies about the atom. The solid metal is fcc Cu. An atom is out of its place if it has lost over half of its bonds or, except at a landing, if the guest has taken its site. Such exchanges weren't searched for, and can lie much deeper.", "doubts": ["Some of these results are doubtful; see the notes after them."], "empty_sheet": {"cell": "In32Se32", "unstrained_lattice_constant_A": 4.007, "faces_are_alike": true, "widest_straight_channel_radius_to_the_nuclei_A": 2.31, "cell_moment_muB": {"r²SCAN+rVV10": 0.0, "HSE06+rVV10": 0.0, "rev-vdW-DF2": 0.0, "RPBE": 0.0}, "highest_filled_and_lowest_empty_level_from_the_upper_vacuum_eV": {"r²SCAN+rVV10": [-6.32, -4.19], "HSE06+rVV10": [-6.59, -4.11]}}, "free_atom_moment_muB": {"r²SCAN+rVV10": 1.0, "HSE06+rVV10": 1.0, "rev-vdW-DF2": 1.0, "RPBE": 1.0}, "outcome": "A trap lies on the path, out of which the atom has to climb about 0.7 eV in r²SCAN+rVV10, more than the barrier from above.", "energies": {"barrier_from_above_eV": {"r²SCAN+rVV10": 0.11, "HSE06+rVV10": 0.14, "rev-vdW-DF2": 0.29, "RPBE": 0.3}, "binding_energy_eV": {"r²SCAN+rVV10": 2.13, "HSE06+rVV10": 1.62, "rev-vdW-DF2": 1.82, "RPBE": 1.24}, "top_over_the_free_atom_eV": {"r²SCAN+rVV10": -1.46, "HSE06+rVV10": -1.0, "rev-vdW-DF2": -1.13, "RPBE": -0.47}, "top_over_the_deepest_minimum_eV": {"r²SCAN+rVV10": 0.67, "HSE06+rVV10": 0.62, "rev-vdW-DF2": 0.69, "RPBE": 0.77}, "deepest_minimum_over_the_solid_metal_eV": {"r²SCAN+rVV10": 2.0}, "top_over_the_solid_metal_eV": {"r²SCAN+rVV10": 2.67}}, "agreement": {"barrier_from_above": "The 4 functionals span 0.19 eV (173% of r²SCAN+rVV10's value), and agree on the sign.", "binding_energy": "The 4 functionals span 0.89 eV (42% of r²SCAN+rVV10's value), and agree on the sign.", "top_over_the_free_atom": "The 4 functionals span 0.99 eV (68% of r²SCAN+rVV10's value), and agree on the sign."}, "landing_from_above": {"height_A": 2.72, "nearest_neighbours_A": {"Se": [2.38, 2.38, 2.38], "In": [2.76, 2.76, 2.76]}, "guest_hirshfeld_moment_muB": 0.03, "guest_bader_charge_e": 0.3, "largest_move_of_a_sheet_atom_A": 0.1, "cell_moment_muB": {"r²SCAN+rVV10": 1.0, "HSE06+rVV10": 1.0, "rev-vdW-DF2": 0.97, "RPBE": 1.0}, "about_the_moments": "On the finer k-mesh r²SCAN+rVV10 gives the cell 0.56 μB, so these moments, and the splitting of any levels, come partly from the coarser one.", "highest_filled_and_lowest_empty_level_from_the_upper_vacuum_eV": {"r²SCAN+rVV10": [-4.29, -4.22], "HSE06+rVV10": [-4.3, -4.14]}}, "deepest_minimum": {"height_A": 0.42, "nearest_neighbours_A": {"Se": [2.5], "In": [2.69, 2.7, 2.7, 2.7, 2.7, 2.7]}, "guest_hirshfeld_moment_muB": 0.08, "guest_bader_charge_e": -0.17, "largest_move_of_a_sheet_atom_A": 0.64, "cell_moment_muB": {"r²SCAN+rVV10": 1.0, "HSE06+rVV10": 1.0, "rev-vdW-DF2": 1.0, "RPBE": 1.0}, "highest_filled_and_lowest_empty_level_from_the_upper_vacuum_eV": {"r²SCAN+rVV10": [-4.66, -4.34], "HSE06+rVV10": [-4.71, -4.22]}}, "top_of_the_path": {"height_A": -1.43, "nearest_neighbours_A": {"Se": [2.52, 2.52], "In": [2.53, 2.56, 2.56]}, "guest_hirshfeld_moment_muB": 0.2, "guest_bader_charge_e": 0.01, "largest_move_of_a_sheet_atom_A": 0.42, "cell_moment_muB": {"r²SCAN+rVV10": 1.0, "HSE06+rVV10": 1.0, "rev-vdW-DF2": 1.0, "RPBE": 1.0}, "highest_filled_and_lowest_empty_level_from_the_upper_vacuum_eV": {"r²SCAN+rVV10": [-4.62, -4.25], "HSE06+rVV10": [-4.65, -4.18]}, "energy_of_bending_the_sheet_alone_eV": 0.58}, "path": {"about": "From above to below, in r²SCAN+rVV10, without the finer mesh. Energies count from the landing from above, and the images' include the smearing's entropy.", "steps": [{"minimum_eV": 0.0, "height_A": 2.72, "nearest_neighbours_A": {"Se": [2.38, 2.38, 2.38], "In": [2.76, 2.76, 2.76]}}, {"hop": "climbed", "top_eV": 0.35, "images_height_A": [2.72, 1.43, 0.53, 0.26, 0.18, 0.41, 0.42], "images_eV": [0.0, 0.35, 0.08, -0.07, -0.09, -0.2, -0.36], "images_cell_moment_muB": [1.0, 1.0, 1.0, 1.0, 1.0, 1.0, 1.0]}, {"minimum_eV": -0.36, "height_A": 0.42, "nearest_neighbours_A": {"Se": [2.5], "In": [2.69, 2.7, 2.7, 2.7, 2.7, 2.7]}}, {"hop": "climbed", "top_eV": 0.35, "images_height_A": [0.42, 0.15, -0.27, -0.17, -0.39, -1.43, -2.04, -2.71], "images_eV": [-0.36, -0.18, -0.19, -0.1, 0.01, 0.35, 0.16, 0.0], "images_cell_moment_muB": [1.0, 1.0, 1.0, 1.0, 1.0, 1.0, 1.0, 1.0]}, {"minimum_eV": 0.0, "height_A": -2.72, "nearest_neighbours_A": {"Se": [2.38, 2.38, 2.38], "In": [2.76, 2.76, 2.76]}}]}, "structures": {"about": "Cartesian positions in Å, from r²SCAN+rVV10, of the guest and of 24 of the sheet's atoms about its way.", "cell": [[16.03, 0.0, 0.0], [-8.015, 13.882, 0.0], [0.0, 0.0, 19.0]], "empty": ["In 0.00 2.31 1.39", "In 0.00 2.31 -1.39", "Se 2.00 1.16 2.67", "Se 2.00 1.16 -2.67", "Se 0.00 4.63 2.67", "Se 0.00 4.63 -2.67", "In 2.00 -1.16 1.39", "In 2.00 -1.16 -1.39", "Se 4.01 -2.31 2.67", "Se 4.01 -2.31 -2.67", "In 4.01 2.31 1.39", "In 4.01 2.31 -1.39", "Se -4.01 -2.31 2.67", "Se -4.01 -2.31 -2.67", "In -4.01 2.31 1.39", "In -4.01 2.31 -1.39", "Se -2.00 1.16 2.67", "Se -2.00 1.16 -2.67", "In 0.00 -4.63 1.39", "In 0.00 -4.63 -1.39", "In -2.00 -1.16 1.39", "In -2.00 -1.16 -1.39", "Se 0.00 -2.31 2.67", "Se 0.00 -2.31 -2.67"], "landing_from_above": ["Cu 0.00 0.00 2.73", "In 0.00 2.41 1.39", "In 0.00 2.33 -1.41", "Se 2.06 1.19 2.73", "Se 1.99 1.15 -2.66", "Se 0.00 4.66 2.71", "Se 0.00 4.64 -2.67", "In 2.09 -1.21 1.39", "In 2.02 -1.16 -1.41", "Se 4.04 -2.33 2.71", "Se 4.02 -2.32 -2.67", "In 4.07 2.35 1.34", "In 4.02 2.32 -1.45", "Se -4.03 -2.33 2.71", "Se -4.02 -2.32 -2.67", "In -4.08 2.35 1.34", "In -4.02 2.32 -1.45", "Se -2.06 1.19 2.73", "Se -1.99 1.15 -2.67", "In 0.00 -4.71 1.34", "In 0.00 -4.64 -1.45", "In -2.09 -1.20 1.38", "In -2.02 -1.16 -1.41", "Se 0.00 -2.38 2.73", "Se 0.00 -2.30 -2.67"], "deepest_minimum": ["Cu -2.00 1.16 0.15", "In 0.08 2.36 1.36", "In -0.20 2.20 -1.58", "Se 2.01 1.14 2.68", "Se 1.99 1.15 -2.63", "Se -0.01 4.64 2.68", "Se -0.01 4.62 -2.63", "In 2.02 -1.17 1.40", "In 2.01 -1.16 -1.38", "Se 4.01 -2.32 2.70", "Se 4.01 -2.32 -2.65", "In 4.02 2.32 1.42", "In 3.99 2.32 -1.37", "Se -4.02 -2.31 2.68", "Se -4.00 -2.30 -2.63", "In -4.09 2.36 1.36", "In -3.80 2.20 -1.58", "Se -2.00 1.16 2.65", "Se -2.01 1.16 -3.31", "In 0.00 -4.64 1.42", "In -0.01 -4.62 -1.37", "In -2.00 -1.25 1.36", "In -2.00 -0.92 -1.58", "Se 0.02 -2.31 2.68", "Se -0.01 -2.30 -2.63"], "top_of_the_path": ["Cu -0.17 -0.10 -1.42", "In 0.03 2.39 1.47", "In 0.05 2.45 -1.29", "Se 2.03 1.17 2.70", "Se 2.03 1.17 -2.65", "Se 0.01 4.70 2.78", "Se -0.02 4.64 -2.72", "In 2.08 -1.16 1.48", "In 2.15 -1.18 -1.29", "Se 4.08 -2.34 2.78", "Se 4.01 -2.33 -2.71", "In 4.03 2.33 1.41", "In 4.03 2.33 -1.37", "Se -3.95 -2.28 2.64", "Se -4.21 -2.43 -2.88", "In -4.00 2.32 1.39", "In -4.00 2.30 -1.39", "Se -1.99 1.16 2.64", "Se -2.01 1.11 -2.66", "In 0.01 -4.63 1.39", "In -0.01 -4.61 -1.39", "In -1.91 -1.10 1.30", "In -2.36 -1.36 -1.44", "Se 0.01 -2.30 2.64", "Se -0.04 -2.29 -2.66"]}, "notes_on_the_results": {"doubts": ["The finer k-mesh moved r²SCAN+rVV10's barrier from 0.35 to 0.11 eV, so it probably depends on the cell's size too. On that mesh the guest leaves a band partly filled, which at this coverage costs an energy that a lone atom wouldn't pay."]}, "run_times": ["relaxation with r²SCAN+rVV10 in our DFT code (4 atoms): 9 s on 8 vCPUs (AMD EPYC).", "starting structures, relaxed by the learned potential PET-MAD-S 1.6 (64 atoms): 29 s on 4 vCPUs (AMD EPYC).", "r²SCAN+rVV10 relaxations in our DFT code, with searches for lower electronic states, 9 runs (64 to 65 atoms): 48 to 154 s each on 16 vCPUs (AMD EPYC).", "a search for resting places and paths, by the learned potential PET-MAD-S 1.6 (65 atoms): 154 s on 8 vCPUs (Intel Xeon).", "r²SCAN+rVV10 climbing elastic band in our DFT code, with a search for lower electronic states at its top, 3 runs (65 atoms): 550 to 834 s each on 16 vCPUs (AMD EPYC).", "single points in our DFT code, with searches for lower electronic states, by r²SCAN+rVV10, rev-vdW-DF2, RPBE, 5 runs (1 to 65 atoms): 31 to 380 s each on 16 vCPUs (AMD EPYC).", "HSE06+rVV10 single point in our DFT code, started from r²SCAN+rVV10's, with searches for lower electronic states, 5 runs (1 to 65 atoms): 22 to 32 s each on one H200.", "single points in our DFT code, with searches for lower electronic states, by r²SCAN+rVV10 (64 atoms): 42 s on 16 vCPUs (AMD EPYC).", "r²SCAN+rVV10 relaxation of the solid metal in our DFT code (1 atoms): 8 s on 8 vCPUs (AMD EPYC)."]}